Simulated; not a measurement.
{"formula": "ZnH4C4O4", "space_group": "C2/c", "property": "Seebeck coefficient against doping and temperature", "of": {"carriers": "holes"}, "method": {"name": "Boltzmann equation at a constant relaxation time, on r²SCAN's bands with spin–orbit coupling", "program": "The DFT code and BoltzTraP2 26.3.1", "known_error": "In our only tests with gaps over 1 eV in r²SCAN, on three oxides and TiCoSb, whose gaps reach 2.2 eV, it fell short of all 14 measured coefficients, typically by a third. Our checks add no k-points between the lines that a note describes, so a value can occasionally be off by several times what they show, above all where many bands cross near an edge, as in a supercell."}, "notes": ["Each mass is that of one parabolic band with as many holes and the same conductivity or Seebeck coefficient.", "The values without an axis are for grains of all orientations side by side. In so low a symmetry the axes are the conductivity's principal ones, which are found anew at each doping and temperature.", "While one sign of carrier conducts, the coefficient depends on how the relaxation time changes with energy, and not on its length. The second set of values has scattering in proportion to the density of states, which in doped crystals missed measurements by more, nearly always falling short, and sometimes had the wrong sign.", "Doping only moves the Fermi level in the static crystal's bands, which is crude at 10²¹ per cm³. Phonon drag and polarons are left out, and whether the crystal can be so doped or so heated isn't calculated.", "The remaining notes are on the crystal's structure and ground state.", "The gap in r²SCAN is typically 20 to 30% too narrow, by our tests."], "caution": "Some of these results are doubtful; see the notes after them.", "structure": {"cell": {"a": 7.09, "b": 6.622, "c": 11.725, "beta": 102.52}, "sites": [["Zn", "4e", 0, 0.0177, 0.25], ["H", "8f", 0.1194, 0.3564, 0.5914], ["H", "8f", 0.2145, 0.4969, 0.4932], ["C", "8f", 0.0985, 0.4966, 0.5412], ["C", "8f", 0.1338, 0.3322, 0.1278], ["O", "8f", 0.0071, 0.1955, 0.1185], ["O", "8f", 0.2133, 0.1728, 0.7929]], "relaxed_in": "r²SCAN", "starting_structure": "a measured one from the Crystallography Open Database"}, "values": {"net_doping_per_cm3": [1e+18, 1e+19, 1e+20, 1e+21], "seebeck_coefficient_microvolt_per_K": {"300 K": [808, 609, 412, 221], "600 K": [884, 685, 487, 290], "900 K": [912, 713, 515, 316]}, "seebeck_coefficient_with_scattering_by_density_of_states_microvolt_per_K": {"300 K": [757, 559, 362, 179], "600 K": [879, 680, 482, 291], "900 K": [929, 730, 532, 336]}, "seebeck_coefficient_by_axis_microvolt_per_K": {"best conducting": {"300 K": [798, 600, 402, 215], "600 K": [879, 681, 483, 286], "900 K": [907, 709, 510, 312]}, "second": {"300 K": [806, 608, 409, 212], "600 K": [872, 674, 475, 278], "900 K": [903, 704, 506, 308]}, "third": {"300 K": [846, 647, 450, 265], "600 K": [915, 717, 518, 320], "900 K": [934, 736, 537, 338]}}, "conductivity_over_relaxation_time_1e18_per_ohm_m_s": {"300 K": [0.002, 0.02, 0.2, 1.8], "600 K": [0.0016, 0.016, 0.16, 1.5], "900 K": [0.0014, 0.014, 0.14, 1.4]}, "conductivity_over_relaxation_time_by_axis_1e18_per_ohm_m_s": {"best conducting": {"300 K": [0.0029, 0.029, 0.29, 2.7], "600 K": [0.0023, 0.022, 0.22, 2.2], "900 K": [0.002, 0.02, 0.2, 2.0]}, "second": {"300 K": [0.0021, 0.021, 0.21, 2.0], "600 K": [0.0016, 0.016, 0.16, 1.5], "900 K": [0.0014, 0.014, 0.14, 1.3]}, "third": {"300 K": [0.00083, 0.0083, 0.083, 0.79], "600 K": [0.00091, 0.0091, 0.09, 0.9], "900 K": [0.00093, 0.0093, 0.093, 0.93]}}, "fermi_level_below_the_valence_band_top_eV": {"300 K": [-0.18, -0.12, -0.06, 0.0], "600 K": [-0.42, -0.3, -0.18, -0.06], "900 K": [-0.67, -0.49, -0.31, -0.13]}, "conductivity_mass_in_electron_masses": {"300 K": [14, 14, 14, 15], "600 K": [18, 18, 18, 18], "900 K": [20, 20, 20, 20]}, "seebeck_mass_in_electron_masses": {"300 K": [11, 11, 11, 12], "600 K": [10, 10, 10, 10], "900 K": [8.5, 8.5, 8.5, 8.3]}, "highest_power_factor_over_relaxation_time_1e10_W_per_m_K2_s": {"300 K": 9.0, "600 K": 13, "900 K": 14}, "doping_at_that_power_factor_per_cm3": {"300 K": 1e+21, "600 K": 1e+21, "900 K": 1e+21}, "seebeck_coefficient_at_that_power_factor_microvolt_per_K": {"300 K": 221, "600 K": 290, "900 K": 316}, "gap_of_these_bands_eV": 5.5}, "ground_state": {"method": "r²SCAN", "program": "dft", "energy_above_hull_meV_per_atom": 104, "magnetic_order": "none"}, "notes_on_the_results": {"notes": ["The holes are so heavy that they may hop rather than move in bands, which the calculation assumes.", "The bands have a gap of 5.50 eV, against a gap of 5.50 eV without spin–orbit coupling.", "Within 0.3 eV of their top, the valence bands have maxima at the zone-boundary point k = (1, 0, 0) (one valley), at the zone-boundary point k = (1, 0, −0.5) (one valley, 0.02 eV lower), at the zone-boundary point k = (1, 0, 0) (one valley, shared by 2 bands, 0.12 eV lower) and at the zone-boundary point k = (0.5, 0.5, 0) (2 valleys, 0.25 eV lower). Here k is in the reciprocal axes of the conventional cell. Valleys with a barrier of under 15 meV between them count as one. Where two bands cross, the interpolation can make the crossing look like a valley.", "The sums count the calculated bands' states within 1.2 eV of the band edges, with BoltzTraP2's limit on the Fermi function's argument (fd._FD_XMAX) set to 60. For the second set, our script finds the mean squared velocity at each energy in bins of 0.005 meV, on up to eight randomly shifted k-meshes.", "BoltzTraP2 interpolated the bands from 1,896 k-points that symmetry leaves distinct, and misses further points near the edges by about 1 meV. The crystal's lattice planes lie up to 11.4 Å apart, so each k-point near a band edge was put on a line of 16 across the zone, at right angles to those planes. As a check, the sums were repeated with lines of half as many, and with a Fourier series that is smoother from one line to the next, each time with other random shifts. That changes the given tables of Seebeck coefficients and conductivities by 4% or less, with a coefficient's size taken as at least 86 μV/K and at most 500.", "The highest power factor is sought among the dopings of 10¹⁷ to 10²¹ per cm³ that give the coefficient the carriers' own sign, and leave the Fermi level within 0.5 eV of the gap. At 300, 600 and 900 K it is still rising at one of those limits."]}, "run_times": {"this_property": ["r²SCAN+SOC single point with band energies, 2 runs (26 atoms, 48 k-points): 15 s (bands at 44 k-points) and 45 s (bands at 171 k-points) on 16 vCPUs (AMD EPYC).", "r²SCAN+SOC single point with band energies, 7 runs (26 atoms, 48 k-points): from 46 s (bands at 247 k-points) to 2.3 min (bands at 246 k-points) on 16 vCPUs (Intel Xeon), summing to 11 min.", "BoltzTraP2, band interpolation and Boltzmann transport, 3 runs (26 atoms, 16 bands): from 19 s (952 irreducible k-points) to 46 s (1,896 irreducible k-points) on 4 vCPUs, summing to 1.7 min.", "BoltzTraP2, band interpolation and search for valleys (26 atoms, 16 bands, 175 irreducible k-points): 2 s on 4 vCPUs (Intel Xeon).", "Together these used 3.2 vCPU-hours."]}}